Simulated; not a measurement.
{"fragment": "CH3C(CH3)CH3", "formula": "C4H9", "face": "RuAl(110)", "about": "Part of a network of reactions for the thermal atomic layer deposition of RuAl on itself. The slab was cut from the crystal at rev-vdW-DF2's lattice (a = 2.993 Å), and is 6.3 Å thick, with its lowest 50% of atoms held and Al and Ru outermost. In rev-vdW-DF2 its surface energy is 42% above that of the lowest face that was tried, (100), at chemical potentials midway between those of the film's equilibria with its two neighbouring solids. In rev-vdW-DF2's tests of this slab with Cl, CO and an adatom, a finer k-mesh than the energies' moved an energy of adsorption by up to 0.007 eV (0.4%), a wider cell (where the site was the same) by 0.01 eV (0.6%), and more held layers by 0.05 eV (2.7%), where the percentages are of those energies' mean size. The clean slab has no moment in rev-vdW-DF2, but r²SCAN+rVV10 has a magnetic state that is 1 meV an atom lower, which isn't used.", "method": "Plane-wave PAW DFT. rev-vdW-DF2 made the structures and vibrations, from starts that learned potentials proposed, and r²SCAN+rVV10, optB88-vdW and RPBE are single points on those structures. optB88-vdW is close kin to rev-vdW-DF2, so their agreement shows little, and RPBE has no dispersion, so it binds large fragments too weakly. A star marks what is adsorbed. Each fragment is alone in its cell on a clean face, where a film that grows is crowded and rough. Energies are electronic, with no zero-point energy unless they say so. The slab is Al32Ru32, with its lowest 32 atoms held, in a cell of 1.01 nm² by 22.5 Å, with a dipole correction. Its k-mesh is 2×2 shifted for structures and 3×3 for energies, which are extrapolated from a Gaussian smearing of 0.2 eV. Each energy had a search for lower electronic states. rev-vdW-DF2's also tested for a magnet, and the other methods have spin only where it found one. Free molecules and solids were relaxed in rev-vdW-DF2 too, in cells and meshes of their own, and each method has one cutoff for them and the slab. Atoms count as bonded within 1.22 times the sum of their covalent radii plus 0.1 Å, and hollows of different stacking aren't told apart. Wavenumbers are with the slab held still, so by the reduced mass the stretch of a bond to one of its atoms is too low, by up to about half where that atom is much the lighter.", "search": "The learned potential PET-MAD relaxed 112 starts, which were made by docking it at random sites. It then tried 64 changes to the lowest. Another learned potential relaxed 144 more starts. DFT relaxed 5 of the proposed structures.", "known_errors": ["Against 9 binding energies of H, O and small molecules on Ru, Rh and Ir, derived from measurements, the mean absolute error was 0.33 eV (29% of the mean size) in rev-vdW-DF2, 0.49 (43%) in r²SCAN+rVV10, 0.33 (29%) in optB88-vdW and 0.29 (25%) in RPBE. In rev-vdW-DF2, all of them were too strong. RPBE's error is mostly that of NH₃ and two alkanes, which it binds too weakly or not at all. In rev-vdW-DF2, 7 differences between them of over 0.2 eV (0.61 on average) were 25% off, and 100% had the right sign. So rev-vdW-DF2 missed our pass mark (0.2 eV and 25%, with differences under 50% off and 85% right in sign). Trends between faces are barely tested. No measured case had a halogen, a precursor or a large ligand, or was on Mo or a compound.", "A random 75 early fragments were searched again, about three times as hard and from another seed. In rev-vdW-DF2 that found a state over 0.1 eV lower (3% of a mean formation energy) in 6 of them, by at most 0.8 eV. The larger ones among them had had about 50 to 65 starts on PET-MAD, where later ones have 112."], "first_starts_that_became_something_else_on_PET-MAD": {"CH3C(CH2)CH3* + H*": 2}, "formation_energy_eV": {"reaction": "4 CH4(g) → CH3C(CH3)CH3* + 3.5 H2(g)", "rev-vdW-DF2": 2.18, "r²SCAN+rVV10": 2.3, "optB88-vdW": 2.25, "RPBE": 3.75, "range": "1.57 eV, 60% of their mean size (0.12 eV without RPBE)", "signs": "agree"}, "in_rev-vdW-DF2": {"bonded": "C to 1 Ru (×2); H to 1 Ru", "bonds_to_the_slab_Å": {"C5–Ru(s)": [2.24], "C6–Ru(s)": [2.33], "H8–Ru(s)": [1.79]}, "own_bonds_Å": {"C1–C5": 1.52, "C5–C6": 1.48, "C6–H8": 1.25, "C5–C10": 1.53}, "bader_charge_e": -0.18, "bader_charges_e": {"C1": -0.01, "C5": -0.11, "C6": -0.08, "C10": 0.01}, "work_function_eV": {"clean": 4.91, "with_it": 4.07}, "d_band_centre_of_the_bonded_atoms_when_clean_eV": -0.83, "largest_move_of_a_slab_atom_Å": 0.35, "wavenumbers_cm-1": "66 85 103 209 221 275 289 308 377 388 407 427 768 892 904 947 966 984 1060 1116 1209 1246 1316 1355 1382 1409 1420 1428 1463 1604 1622 2564 2877 2895 2930 2948 2995 3010 3033", "poses_and_their_eV_above_it_on_the_structures_mesh": [["C to 1 Ru (×2); H to 1 Ru", 0.0], ["C to 1 Ru; H to 1 Ru", 0.11]], "structure_Å": "C1 0.00 0.00 2.62; H2 -0.93 0.10 1.99; H3 -0.40 0.13 3.65; H4 0.38 -1.03 2.57; C5 1.09 1.02 2.32; C6 0.75 2.43 2.58; H7 -0.30 2.64 2.84; H8 0.99 3.21 1.64; H9 1.44 2.94 3.27; C10 2.41 0.58 2.96; H11 2.26 0.45 4.04; H12 2.77 -0.38 2.55; H13 3.20 1.33 2.81; Ru(s) 1.09 2.01 0.31"}, "doubts": ["Some of these results are doubtful; see the notes after them."], "notes_on_the_results": {"doubts": ["In DFT 1 of its 5 starts didn't stay whole, and the lowest of those became CH3C(CH2)CH3* + H*, so this minimum may be a high and short-lived one, whose energy is no guide to how strongly the face binds it."]}, "run_times": ["a search for a fragment's poses with the learned potential PET-MAD (77 atoms): 415 s on 16 vCPUs (AMD EPYC).", "relaxations with a learned potential, and not DFT (77 atoms): 17 s on one shared H100.", "rev-vdW-DF2 relaxation of a slab, 6 runs (64 to 77 atoms): 22 to 222 s each on 16 vCPUs (AMD EPYC, Intel Xeon).", "rev-vdW-DF2 single point on a slab, with a search for lower electronic states, 3 runs (64 to 77 atoms): 40 to 566 s each on 16 vCPUs (Intel Xeon).", "r²SCAN+rVV10 single point on a slab, with a search for lower electronic states, 2 runs (64 to 77 atoms): 60 to 133 s each on 16 vCPUs (AMD EPYC, Intel Xeon).", "optB88-vdW single point on a slab, with a search for lower electronic states, 2 runs (64 to 77 atoms): 32 to 61 s each on 16 vCPUs (AMD EPYC, Intel Xeon).", "RPBE single point on a slab, with a search for lower electronic states, 2 runs (64 to 77 atoms): 22 to 110 s each on 16 vCPUs (Intel Xeon).", "rev-vdW-DF2 force constants of an adsorbate by finite differences in the DFT code, 3 runs (77 atoms): 230 to 952 s each on 16 vCPUs (AMD EPYC, Intel Xeon)."]}